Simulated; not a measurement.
{"step": "Al(CH3)ClI* → Al(CH3)Cl* + I*", "face": "θ-CuAl₂(101)", "about": "Part of a network of reactions for the thermal atomic layer deposition of CuAl2 on itself. The slab was cut from the crystal at rev-vdW-DF2's lattice (a = 6.044, c = 4.870 Å), and is 6.3 Å thick, with its lowest 42% of atoms held and Al and Cu outermost. In rev-vdW-DF2 its surface energy is 20% above that of the lowest face that was tried, (001), at chemical potentials midway between those of the film's equilibria with its two neighbouring solids. In rev-vdW-DF2's tests of this slab with Cl, CO and an adatom, a finer k-mesh than the energies' moved an energy of adsorption by up to 0.03 eV (2.5%), a wider cell (where the site was the same) by 0.01 eV (1.1%), and more held layers by 0.11 eV (10.4%), where the percentages are of those energies' mean size. By rev-vdW-DF2's static energies this ending would take up more Al even at the film's Al-poor limit, so a lone fragment here binds to a face that would probably be partly covered. The film is taken to be this form of the crystal, though it may grow in another, or be amorphous.", "method": "Plane-wave PAW DFT in our DFT code. rev-vdW-DF2 made the structures and vibrations, from starts that learned potentials proposed, and r²SCAN+rVV10, optB88-vdW and RPBE are single points on those structures. optB88-vdW is close kin to rev-vdW-DF2, so their agreement shows little, and RPBE has no dispersion, so it binds large fragments too weakly. A star marks what is adsorbed. Each fragment is alone in its cell on a clean face, where a film that grows is crowded and rough. Energies are electronic, with no zero-point energy unless they say so. The slab is Al48Cu24, with its lowest 30 atoms held, in a cell of 1.41 nm² by 25 Å, with a dipole correction. Its k-mesh is 2×2 shifted for structures and 3×3 shifted for energies, which are extrapolated from a Gaussian smearing of 0.2 eV. Each energy had a search for lower electronic states. rev-vdW-DF2's also tested for a magnet, and the other methods have spin only where it found one. Wavenumbers are with the slab held still, so by the reduced mass the stretch of a bond to one of its atoms is too low, by up to about half where that atom is much the lighter. Reactants and products are each at their lowest found, and apart, from runs that aren't among those timed here. Free molecules and solids were relaxed in rev-vdW-DF2 too, in cells and meshes of their own, and each method has one cutoff for them and the slab. Atoms count as bonded within 1.22 times the sum of their covalent radii plus 0.1 Å, and hollows of different stacking aren't told apart.", "search": "The learned potential PET-MAD began 18 scans and 40 guesses with the bonds half made, and refined the lowest, which it also tried at 24 other places. Another learned potential climbed from 32 copies of the lowest tops. DFT tried 4 of the lowest paths, and a lower one may exist. Moves between sites and conformers are taken to be faster than the step. One calculator jumped between all these structures, which is the likely cause of any warning on its trajectory's energy.", "known_errors": ["Against 15 barriers of small molecules on Ru, Rh, Ir and NiAl, derived from measurements (three are those of functionals that match molecular beams, one of them RPBE), the mean absolute error was 0.41 eV (46% of the mean size) in rev-vdW-DF2, 0.50 (55%) in r²SCAN+rVV10, 0.35 (39%) in optB88-vdW and 0.16 (18%) in RPBE. On average rev-vdW-DF2 put the 7 from the gas 0.56 eV (77%) too low, the 5 splittings on the surface 0.29 eV (31%) too low and the 3 recombinations 0.28 eV (22%) too high. In rev-vdW-DF2, 29 differences between them of over 0.2 eV (0.87 on average) were 58% off, and 86% had the right sign. So rev-vdW-DF2 missed our pass mark (0.2 eV and 25%, with differences under 50% off and 85% right in sign). RPBE met it. Trends between faces are barely tested. No measured case had a halogen, a precursor or a large ligand, or was on Mo or a silicide.", "In all 26 whole reactions that were checked against tabulated enthalpies (of metal halides, carbonyls and RuO₄), all four methods put the way from the gaseous precursor to the film too far uphill, by a mean 1.6 to 1.9 eV a molecule (47% to 57% of the mean size). Their spread doesn't show this error, and how it's shared among the steps is unknown.", "A random 162 steps were searched again on PET-MAD alone, about three times as hard and from another seed. In rev-vdW-DF2 its top was over 0.1 eV lower (about 14% of a typical barrier) in 24, and that much higher in 11. Only 10 of the lower ones were converged saddles that lead to the products, and those were at most 0.5 eV lower.", "As a test of the program alone, VASP made r²SCAN+rVV10 single points on the same structures for 1099 steps of smaller fragments without spin. Its barriers differed from our DFT code's by a mean 0.004 eV (0.6% of their mean size), and by at most 0.03."], "outcome": "The top is a saddle that was converged on DFT's forces, with a negative curvature along its mode. DFT relaxations from its two sides gave the structures before and after it. Those could stop at 0.05 eV/Å, so either may be a shelf and no true minimum.", "top_above_the_reactants_eV": {"rev-vdW-DF2": 0.14, "r²SCAN+rVV10": 0.12, "optB88-vdW": 0.15, "RPBE": 0.12, "range": "0.03 eV, 23% of their mean size (0.03 eV without RPBE)"}, "top_above_the_free_molecule_eV": {"rev-vdW-DF2": -1.44, "r²SCAN+rVV10": -1.69, "optB88-vdW": -1.45, "RPBE": -0.57, "range": "1.12 eV, 87% of their mean size (0.25 eV without RPBE)", "signs": "agree"}, "reaction_energy_eV": {"rev-vdW-DF2": -0.09, "r²SCAN+rVV10": -0.13, "optB88-vdW": -0.07, "RPBE": -0.12, "range": "0.06 eV, 59% of their mean size (0.06 eV without RPBE)", "signs": "agree"}, "rates": {"about": "By transition-state theory, at kT/h over the highest in free energy of the top and the two sides, with no tunnelling, diffusion or count of equivalent paths. Where two fragments meet, a constant is per site, and is to be multiplied by both coverages. The adsorbate's atoms vibrate harmonically on a rigid slab, with imaginary modes and those under 50 cm⁻¹ raised to that, which understates the entropy of what is loosely bound.", "°C": [200, 300, 400], "forward": {"rev-vdW-DF2_zero_point_change_to_the_top_eV": -0.01, "rev-vdW-DF2_prefactor_over_the_top_at_300_°C_per_s": "3.9e+12", "log10_rate_constant_per_s": {"rev-vdW-DF2": [11.2, 11.4, 11.6], "r²SCAN+rVV10": [11.4, 11.6, 11.8], "optB88-vdW": [11.0, 11.3, 11.5], "RPBE": [11.4, 11.6, 11.8], "range": [0.4, 0.3, 0.3], "range_without_RPBE": [0.4, 0.3, 0.3]}}, "backward": {"rev-vdW-DF2_zero_point_change_to_the_top_eV": 0.0, "rev-vdW-DF2_prefactor_over_the_top_at_300_°C_per_s": "1.7e+12", "log10_rate_constant_per_s": {"rev-vdW-DF2": [9.7, 10.2, 10.5], "r²SCAN+rVV10": [9.6, 10.1, 10.4], "optB88-vdW": [9.9, 10.3, 10.6], "RPBE": [9.7, 10.1, 10.4], "range": [0.3, 0.2, 0.2], "range_without_RPBE": [0.3, 0.2, 0.2]}}, "from_the_gas": {"about": "Of an ideal gas that is trapped at every collision, and then either leaves or takes this step, on 15 sites a nm².", "collisions_per_site_and_s_at_10_Pa": [5600.0, 5100.0, 4700.0], "log10_chance_per_collision": {"rev-vdW-DF2": [0.0, 0.0, 0.0], "r²SCAN+rVV10": [0.0, 0.0, 0.0], "optB88-vdW": [0.0, 0.0, 0.0], "RPBE": [-0.1, -0.4, -0.8], "range": [0.1, 0.4, 0.8], "range_without_RPBE": [0.0, 0.0, 0.0]}}}, "in_rev-vdW-DF2": {"apart": {"Al(CH3)ClI*": "Al to 1 Al and 1 Cu; Cl to 1 Al; I to 1 Al", "Al(CH3)Cl*": "Al to 1 Al and 1 Cu; Cl to 1 Al", "I*": "I to 1 Al and 1 Cu"}, "along_the_path": {"before": {"eV_against_the_top_on_the_structures_mesh": -0.1, "parting_Al1–I7_Å": 2.76, "bonded": "Al to 1 Al and 1 Cu; Cl to 1 Al; I to 1 Al"}, "top": {"eV_against_the_top_on_the_structures_mesh": 0.0, "parting_Al1–I7_Å": 3.85, "bonded": "Al to 1 Al and 1 Cu; Cl to 1 Al; I to 1 Al and 1 Cu"}, "after": {"eV_against_the_top_on_the_structures_mesh": -0.15, "parting_Al1–I7_Å": 5.08, "bonded": "Al to 1 Al and 1 Cu; I to 1 Al and 1 Cu"}}, "at_the_top": {"bonds_to_the_slab_Å": {"Al1–Cu(s)": [2.32], "Al1–Al(s)": [2.99], "Cl6–Al(s)": [2.53], "I7–Al(s)": [2.65], "I7–Cu(s)": [2.83]}, "own_bonds_Å": {"Al1–C2": 1.95, "C2–H3": 1.1, "C2–H4": 1.1, "C2–H5": 1.1, "Al1–Cl6": 2.28}, "bader_charge_e": -0.27, "bader_charges_e": {"Al1": 1.9, "C2": -0.73, "H3": 0.01, "H4": 0.01, "H5": 0.02, "Cl6": -0.87, "I7": -0.6}, "work_function_eV": {"clean": 4.6, "with_it": 4.5}, "d_band_centre_of_the_bonded_atoms_when_clean_eV": -3.3, "largest_move_of_a_slab_atom_Å": 0.24, "wavenumbers_cm-1": "22i 24 46 53 54 88 106 120 132 142 230 341 620 643 669 1170 1390 1393 2931 3007 3027", "structure_Å": "Al1 0.00 0.00 1.96; C2 0.42 -1.00 3.59; H3 1.34 -0.59 4.03; H4 0.58 -2.07 3.38; H5 -0.39 -0.90 4.33; Cl6 -0.69 2.09 2.57; I7 -2.96 -2.45 2.12; Cu(s) 0.30 -0.02 -0.33; Al(s) -1.10 2.04 0.07; Cu(s) -2.65 -3.92 -0.27; Al(s) -4.08 -1.59 -0.12"}}, "notes": ["No barrier was sought between the gas and its adsorbed state."], "run_times": ["a search for a fragment's poses with the learned potential PET-MAD (79 atoms): 850 s on 16 vCPUs (Intel Xeon).", "a search for a step's saddles with the learned potential PET-MAD (79 atoms): 967 s on 16 vCPUs (Intel Xeon).", "rev-vdW-DF2 search for a saddle and its ends in our DFT code, with the learned potential PET-MAD choosing the steps, 2 runs (79 atoms): 728 to 1,084 s each on 16 vCPUs (AMD EPYC, Intel Xeon).", "rev-vdW-DF2 relaxation of a slab in our DFT code (72 atoms): 53 s on 16 vCPUs (Intel Xeon).", "rev-vdW-DF2 single point on a slab in our DFT code, with a search for lower electronic states, 3 runs (72 to 79 atoms): 18 to 295 s each on 16 vCPUs (AMD EPYC, Intel Xeon).", "r²SCAN+rVV10 single point on a slab in our DFT code, with a search for lower electronic states, 2 runs (72 to 79 atoms): 213 to 322 s each on 16 vCPUs (Intel Xeon).", "optB88-vdW single point on a slab in our DFT code, with a search for lower electronic states, 2 runs (72 to 79 atoms): 32 to 133 s each on 16 vCPUs (Intel Xeon).", "RPBE single point on a slab in our DFT code, with a search for lower electronic states, 2 runs (72 to 79 atoms): 27 to 74 s each on 16 vCPUs (AMD EPYC, Intel Xeon).", "searches for saddles and their ends with a learned potential, and not DFT (79 atoms): 17 s on one shared H100.", "rev-vdW-DF2 force constants of an adsorbate by finite differences in our DFT code, 2 runs (79 atoms): 300 to 529 s each on 16 vCPUs (AMD EPYC)."]}